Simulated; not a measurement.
{"formula": "Ga2Se3", "space_group": "Imm2", "property": "piezoelectric response", "method": {"name": "r²SCAN+rVV10, from the Berry phases and stresses of strained cells, the Born charges and the vibrations at Γ, at 0 K, with the response to a field in r²SCAN", "program": "dft", "known_error": "In our tests of r²SCAN on three crystals like wurtzite, d₃₃ was 2 to 20% from the measured one, and a soft crystal's coefficients, or those whose electrons' and atoms' parts largely cancel, can be much further off."}, "notes": ["The coefficients are the independent ones of one domain, in Voigt's notation, with x along a and y in the plane of a and b. e is for a held strain, and d for a free crystal."], "caution": "Some of these results are doubtful; see the notes after them.", "values": {"largest_longitudinal_e_C_per_m2": 0.22, "largest_longitudinal_d_pC_per_N": 3.3, "largest_shear_d_pC_per_N": 7.4, "size_of_hydrostatic_d_pC_per_N": 2.0, "largest_longitudinal_g_mV_m_per_N": 38.9, "largest_thickness_coupling_k2_percent": 0.7, "largest_shear_thickness_coupling_k2_percent": 2.0, "largest_clamped_film_e31f_C_per_m2": 0.17, "largest_harvesting_figure_GPa": 0.3, "e_C_per_m2": {"e15": 0.21, "e24": 0.22, "e31": 0.12, "e32": 0.1, "e33": 0.03}, "d_pC_per_N": {"d15": 7.0, "d24": 7.4, "d31": 1.2, "d32": 1.3, "d33": -0.5}, "elastic_constants_GPa": {"C11": 101, "C12": 6.5, "C13": 22.8, "C22": 80.1, "C23": 25.2, "C33": 53.0, "C44": 30.1, "C55": 29.5, "C66": 11.1}}, "structure": {"cell": {"a": 3.834, "b": 11.57, "c": 5.556}, "sites": [["Ga", "4d", 0, 0.1599, 0], ["Se", "2a", 0, 0, 0.2563], ["Se", "4d", 0, 0.3412, 0.2237]], "relaxed_in": "r²SCAN+rVV10", "starting_structure": "a calculated one from the Materials Project"}, "ground_state": {"method": "r²SCAN+rVV10", "program": "dft", "energy_above_hull_meV_per_atom": 7, "magnetic_order": "none"}, "notes_on_the_results": {"notes": ["The longitudinal e is largest in size along (x, y, z) = (0.00, 0.80, 0.59), at +0.22 C/m². Of that, −0.50 comes from the electrons with the atoms held, and +0.72 from the atoms' shifts.", "A plate's most nearly longitudinal thickness vibration has a coupling k² of up to 0.7%, with the plate's normal along (x, y, z) = (0.51, 0.65, 0.56). Along it, the static permittivity with the cell held is 10.1, and the stiffness against stretching is 69 GPa. A shear thickness vibration's k² is up to 2.0%, with the normal along b. Its motion is along (x, y, z) = (0.00, 0.00, 1.00), with an e of 0.22 C/m² in size and a stiffness at zero field of 30.1 GPa. The static permittivity along that normal is 9.4.", "In a film that its substrate holds in the plane, the transverse coefficient e₃₁,f, which is the charge on its faces for a stretch in the plane, is up to 0.17 C/m² in size, with the film's normal along (x, y, z) = (0.00, 0.79, 0.62). With that normal, e₃₁,f is −0.17 C/m² for a stretch along (x, y, z) = (0.00, −0.62, 0.79), against +0.02 for one across that. Of the −0.17, +0.40 comes from the electrons with the atoms held, and −0.57 from the atoms' shifts, to which the vibration at 278 cm⁻¹ (54% Ga and 46% Se, by kinetic energy) gives −0.38. The harvesting figure e₃₁,f²/ε is up to 0.3 GPa, with the normal along (x, y, z) = (0.00, 0.79, 0.62), where the film's relative permittivity is 9.4.", "In size, the largest longitudinal d is 3.3 pC/N, along (x, y, z) = (0.00, 0.83, 0.56). The largest voltage coefficient g of a plate with electrodes on its faces, which is d over the free crystal's permittivity, both along its normal, is 38.9 mV m/N, along (x, y, z) = (0.00, 0.82, 0.57). The largest shear coefficient of any cut is 7.4 pC/N in size, with the field along b, and the shear in a plane that contains the field. The hydrostatic coefficient, which is the polarisation that an equal pressure on all sides gives, is 2.0 pC/N in size. For a field along the polar axis, in whichever sense gives the larger result, the least of the three principal strain coefficients is −0.5 pC/N. That is no further from zero than its error of 0.8 pC/N, so its sign isn't settled.", "The remaining notes are on the crystal's structure and ground state.", "The crystal lies 7 meV per atom above another structure of this formula, a measured one (COD 2020137) in space group Cc.", "At its size, the gap in r²SCAN+rVV10 is typically 20 to 40% too narrow, by our tests, and can be under half the real one."]}, "run_times": {"this_property": ["r²SCAN+rVV10 finite-difference Γ-point phonons with their ground state (5 atoms, 200 k-points): 37 s on 16 vCPUs (AMD EPYC).", "r²SCAN DFPT permittivity and Born charges with their ground state (5 atoms, 200 k-points, 1,372-point k-mesh for the density and further k-points of its own for the field's response): 61 s on 16 vCPUs (AMD EPYC).", "r²SCAN+rVV10 single point with Berry-phase polarisation (5 atoms, 9×9×9 k-mesh): 72 s on 4 vCPUs (AMD EPYC).", "r²SCAN+rVV10 single point with Berry-phase polarisation, 6 runs (5 atoms, 9×9×9 k-mesh): 27 to 37 s each on 16 vCPUs (AMD EPYC), summing to 3.0 min.", "Together these used 79 vCPU-minutes."]}}